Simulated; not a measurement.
{"formula": "GaBr2F", "space_group": "Pnna", "property": "spin–orbit splittings at the band edges", "method": {"name": "r²SCAN with spin–orbit coupling", "program": "dft", "known_error": "In our tests on 11 semiconductors with no atom heavier than tellurium, r²SCAN's split-off energies were typically 5% under the measured ones (in Carrier and Wei, arXiv:cond-mat/0403409), while its gaps are usually too narrow, and its spin splittings have had only one test against measurement (Sakano et al., arXiv:1205.3005)."}, "notes": ["The bands, and so the gap, were made self-consistent with spin–orbit coupling, with no atom moved.", "The crystal has an inversion, which with time reversal keeps every level twofold, so no band's spins are split.", "The remaining notes are on the crystal's structure and ground state.", "The gap of a halide in r²SCAN+rVV10 is typically 25 to 35% too narrow, by our tests."], "caution": "Some of these results are doubtful; see the notes after them.", "values": {"r²SCAN_gap_without_the_coupling_eV": 3.61, "r²SCAN_gap_with_the_coupling_eV": 3.54, "valence_top_at": "Γ", "conduction_bottom_at": "Γ", "valence_spin_splitting_meV": 0, "valence_spin_splitting_coefficient_α_eV_Å": 0, "conduction_spin_splitting_meV": 0, "conduction_spin_splitting_coefficient_α_eV_Å": 0}, "structure": {"cell": {"a": 6.467, "b": 4.517, "c": 15.566}, "sites": [["Ga", "4c", 0.25, 0, 0.1648], ["Br", "8e", -0.0108, 0.2503, 0.1027], ["F", "4d", 0.3637, 0.25, 0.25]], "relaxed_in": "r²SCAN+rVV10", "starting_structure": "a calculated one from the Alexandria database"}, "ground_state": {"method": "r²SCAN+rVV10", "program": "dft", "energy_above_hull_meV_per_atom": 60, "magnetic_order": "none"}, "notes_on_the_results": {"notes": ["Without the coupling, the valence edge at Γ has three levels within 131 meV. With it, the second pair of levels there lies 83 meV lower than the first, and the third 187 meV lower. The closest fit to one threefold level has a split-off energy of 117 meV. That doesn't count as a value, since without the coupling another level lies only 64 meV beyond them, and may be among those pairs.", "Without the coupling, the conduction edge isn't a threefold level that lies clear of the other bands, so it gets no split-off energy."]}, "run_times": {"this_property": ["r²SCAN single point, 2 runs (16 atoms): 9 s (24 k-points) and 18 s (84 k-points) on 4 vCPUs (Intel Xeon).", "r²SCAN single point with band energies (16 atoms, 24 k-points, bands at 44 k-points): 12 s on 16 vCPUs (Intel Xeon).", "r²SCAN single point with band energies (16 atoms, 24 k-points, bands at 4 k-points): 16 s on 4 vCPUs (Intel Xeon).", "r²SCAN+SOC single point with band energies (16 atoms, 24 k-points, with a search for the band edges over many further k-points): 10 s on 16 vCPUs (Intel Xeon).", "Together these used 8.7 vCPU-minutes."]}}